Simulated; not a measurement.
{"formula": "Sr3CoTa2O9", "space_group": "P-3m1", "property": "infrared spectrum", "method": {"name": "r²SCAN+U (U = 2.3 eV on Co), from the harmonic vibrations at Γ and the Born charges, with those charges from Berry phases, and with the electronic permittivity in HSE06", "program": "dft", "known_error": "In our tests of r²SCAN on 200 measured infrared and Raman lines of 41 crystals, half of the frequencies were within 1.6% and nine in ten within 7%, soft ones worst, but no intensity was compared with a measurement; none of those tests was on a magnet."}, "notes": ["By symmetry, the optical modes are 4A1g + 5Eg, seen in Raman spectra alone; 7A2u + 9Eu, seen in infrared spectra alone; and 2A1u + A2g, seen in neither.", "Only a few kinds of bond are examined in naming a mode's motion, so it may also stretch others.", "The magnetic order has less symmetry than the atoms, and the modes are averaged over its domains, so any splitting that it causes is left out.", "The lines are at their harmonic, transverse frequencies, and a negative one is imaginary. Stability away from Γ wasn't calculated. Intensities are areas, averaged over directions and for a mole of the formula as it's written. A relative one has the largest as 100, and is null where symmetry forbids the line. Brackets give the direction of the field that is absorbed. Only the main shares of the kinetic energy are given.", "The values leave out spin–orbit coupling.", "The remaining notes are on the crystal's structure and ground state.", "In our tests on oxides, the gap in r²SCAN with a U missed measured ones by 0.5 eV on average, and was about as often too wide as too narrow.", "r²SCAN+U can choose the wrong magnetic order, or give one to a crystal that really has none."], "caution": "Some of these results are doubtful; see the notes after them.", "structure": {"cell": {"a": 5.663, "c": 6.984}, "sites": [["Sr", "1a", 0, 0, 0], ["Sr", "2d", "1/3", "2/3", 0.3406], ["Co", "1b", 0, 0, 0.5], ["Ta", "2d", "1/3", "2/3", 0.8229], ["O", "3e", 0.5, 0, 0], ["O", "6i", 0.17, 0.83, 0.6735]], "relaxed_in": "r²SCAN+U (U = 2.3 eV on Co)", "starting_structure": "a calculated one, made by putting other elements into a structure from the Materials Project or the Crystallography Open Database and relaxing it with the learned potential PET-OMat"}, "values": {"infrared_active_lines": 16, "strongest_line_cm-1": null, "as_calculated_for_the_unstable_structure": {"strongest_line_cm-1": 238, "its_intensity_km_per_mol": 3130, "total_intensity_km_per_mol": 16258, "highest_polar_longitudinal_frequency_cm-1": 875, "lines": [{"frequency_cm-1": -43, "symmetry": "Eu (⊥ c)", "relative_intensity": 0, "raman_active": false, "kinetic_energy": "O 98%"}, {"frequency_cm-1": -38, "symmetry": "A2g", "relative_intensity": null, "raman_active": false, "kinetic_energy": "O 100%"}, {"frequency_cm-1": -26, "symmetry": "A1u", "relative_intensity": null, "raman_active": false, "kinetic_energy": "O 100%"}, {"frequency_cm-1": 70, "symmetry": "Eg", "relative_intensity": null, "raman_active": true, "kinetic_energy": "O 72%, Ta 25%"}, {"frequency_cm-1": 86, "symmetry": "A2u (∥ c)", "relative_intensity": 2, "raman_active": false, "kinetic_energy": "Sr 84%"}, {"frequency_cm-1": 88, "symmetry": "Eu (⊥ c)", "relative_intensity": 41, "raman_active": false, "kinetic_energy": "Sr 70%, O 18%"}, {"frequency_cm-1": 91, "symmetry": "Eg", "relative_intensity": null, "raman_active": true, "kinetic_energy": "Sr 93%"}, {"frequency_cm-1": 97, "symmetry": "A2u (∥ c)", "relative_intensity": 26, "raman_active": false, "kinetic_energy": "Sr 72%, O 21%"}, {"frequency_cm-1": 100, "symmetry": "A1g", "relative_intensity": null, "raman_active": true, "kinetic_energy": "Sr 89%"}, {"frequency_cm-1": 108, "symmetry": "Eu (⊥ c)", "relative_intensity": 19, "raman_active": false, "kinetic_energy": "Sr 90%"}, {"frequency_cm-1": 195, "symmetry": "Eu (⊥ c)", "relative_intensity": 39, "raman_active": false, "kinetic_energy": "O 87%"}, {"frequency_cm-1": 217, "symmetry": "A1u", "relative_intensity": null, "raman_active": false, "kinetic_energy": "O 100%"}, {"frequency_cm-1": 219, "symmetry": "A1g", "relative_intensity": null, "raman_active": true, "kinetic_energy": "Ta 80%"}, {"frequency_cm-1": 234, "symmetry": "A2u (∥ c)", "relative_intensity": 32, "raman_active": false, "kinetic_energy": "Co 73%, O 24%"}, {"frequency_cm-1": 235, "symmetry": "Eg", "relative_intensity": null, "raman_active": true, "kinetic_energy": "Ta 67%, O 30%"}, {"frequency_cm-1": 238, "symmetry": "Eu (⊥ c)", "relative_intensity": 100, "raman_active": false, "kinetic_energy": "O 68%, Ta 28%"}, {"frequency_cm-1": 252, "symmetry": "Eu (⊥ c)", "relative_intensity": 9, "raman_active": false, "kinetic_energy": "Co 85%"}, {"frequency_cm-1": 269, "symmetry": "A2u (∥ c)", "relative_intensity": 34, "raman_active": false, "kinetic_energy": "O 41%, Ta 37%"}, {"frequency_cm-1": 369, "symmetry": "Eg", "relative_intensity": null, "raman_active": true, "kinetic_energy": "O 94%"}, {"frequency_cm-1": 406, "symmetry": "Eu (⊥ c)", "relative_intensity": 0, "raman_active": false, "kinetic_energy": "O 98%"}, {"frequency_cm-1": 417, "symmetry": "A1g", "relative_intensity": null, "raman_active": true, "kinetic_energy": "O 91%"}, {"frequency_cm-1": 425, "symmetry": "A2u (∥ c)", "relative_intensity": 0, "raman_active": false, "kinetic_energy": "O 97%"}, {"frequency_cm-1": 585, "symmetry": "Eu (⊥ c)", "relative_intensity": 90, "raman_active": false, "kinetic_energy": "O 100%", "motion": "stretches Ta–O"}, {"frequency_cm-1": 626, "symmetry": "Eg", "relative_intensity": null, "raman_active": true, "kinetic_energy": "O 97%", "motion": "stretches Ta–O"}, {"frequency_cm-1": 630, "symmetry": "A2u (∥ c)", "relative_intensity": 72, "raman_active": false, "kinetic_energy": "O 97%", "motion": "stretches Ta–O"}, {"frequency_cm-1": 685, "symmetry": "Eu (⊥ c)", "relative_intensity": 54, "raman_active": false, "kinetic_energy": "O 97%", "motion": "stretches Ta–O"}, {"frequency_cm-1": 850, "symmetry": "A1g", "relative_intensity": null, "raman_active": true, "kinetic_energy": "O 97%", "motion": "stretches Ta–O"}, {"frequency_cm-1": 875, "symmetry": "A2u (∥ c)", "relative_intensity": 0, "raman_active": false, "kinetic_energy": "O 100%", "motion": "stretches Ta–O"}]}}, "ground_state": {"method": "r²SCAN+U", "program": "dft", "energy_above_hull_meV_per_atom": 0, "magnetic_order": "antiferromagnetic"}, "notes_on_the_results": {"notes": ["Those differ slightly, which adds to the error of any difference between the runs, and can by itself fail a check.", "The field's k-mesh was a little too coarse. So HSE06's response is corrected by half of the change that PBEsol+U shows from that mesh to a converged one, since HSE06's electronic permittivity changed by about that share in our tests. Uncorrected, the mean electronic permittivity is 4.10. In our tests HSE06's electronic permittivity was 5% below the measured one in MnO, and 7 to 25% below PBEsol+U's in four oxides.", "The second strongest line, at 585 cm⁻¹, is 90% as strong as the strongest, so a small error could make them change places. No line or strength counts as a value, since the structure is unstable.", "The Born charges, as means over directions and each element's atoms, are 2.57 for Sr, 2.51 for Co, 6.66 for Ta and −2.62 for O. A line's dipole needn't follow from the mean Born charges, since their principal values run from −5.17 to −1.72 for O.", "An imaginary frequency means that in r²SCAN+U the crystal would distort along that vibration. Moving the atoms along the vibration at 43i cm⁻¹ would lower the space group to Cm or C2, or further, depending on how its components are combined."]}, "run_times": {"this_property": ["r²SCAN+U finite-difference Γ-point phonons with their ground state (30 atoms, 48 k-points, spin-polarised): 12 min on 16 vCPUs (AMD EPYC).", "r²SCAN+U single point with Berry-phase polarisation, 28 runs (30 atoms, 75 k-points, spin-polarised): 15 s to 2.7 min each on 16 vCPUs, summing to 34 min.", "HSE06 single point (30 atoms, 12 k-points, spin-polarised): 4.0 min on 16 vCPUs (AMD EPYC).", "HSE06 DFPT permittivity and Born charges with their ground state (30 atoms, 12 k-points, spin-polarised): 22 min on 32 vCPUs (AMD EPYC).", "PBEsol+U single point, 2 runs (30 atoms, 24 k-points, spin-polarised): 35 to 60 s each on 4 vCPUs (Intel Xeon).", "PBEsol+U single point (30 atoms, 96 k-points, spin-polarised): 52 s on 16 vCPUs (Intel Xeon).", "PBEsol+U search for the lowest filling of the orbitals (30 atoms, 8 k-points, spin-polarised, light settings): 2.4 min on 4 vCPUs (Intel Xeon).", "PBEsol+U single point with band energies, 2 runs (30 atoms, 96 k-points, spin-polarised): 31 s (bands at 69 k-points) and 35 s (bands at 40 k-points) on 16 vCPUs.", "PBEsol+U DFPT permittivity and Born charges with their ground state (30 atoms, 12 k-points, spin-polarised): 2.2 min on 16 vCPUs (AMD EPYC).", "PBEsol+U DFPT permittivity and Born charges with their ground state (30 atoms, 48 k-points, further k-points of its own for the field's response, spin-polarised): 2.5 min on 16 vCPUs (AMD EPYC).", "Together these used 27 vCPU-hours."]}}